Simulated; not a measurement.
{"formula": "Mn2TiS6", "space_group": "P-3m1", "property": "electronic permittivity and Born charges", "method": {"name": "HSE06 perturbation theory, with the ions held, on the structure from r²SCAN+rVV10, in its magnetic order", "program": "dft", "known_error": "In our tests of HSE06 on 15 magnetic insulators, beside four in which it gave no value or didn't finish, the electronic permittivity was typically 6% from the measured one, and no crystal's mean error was much over 10%, except in two compounds of Eu, whose values were 20 and 51% too high, but no tested crystal was made of layers or chains."}, "notes": ["The indices and the reflectance, at normal incidence, hold well below the gap and above the vibrations, and the polarisability is by Clausius and Mossotti's relation. A single permittivity is a mean over directions, and the single index and the reflectance follow from the mean electronic permittivity. The principal indices are listed lowest first, and the birefringence is their spread.", "Tensors have x along a and y in the plane of a and b, and a Born tensor is that of the atom at its site's listed position, with a row for each direction of the field. An element's sites are numbered in the structure's order.", "The structure's stability wasn't tested in HSE06.", "The remaining notes are on the crystal's structure and ground state.", "r²SCAN+rVV10 can choose the wrong magnetic order, or give one to a crystal that really has none."], "caution": "Some of these results are doubtful; see the notes after them.", "structure": {"cell": {"a": 3.378, "c": 16.935}, "sites": [["Mn", "2c", 0, 0, 0.3349], ["Ti", "1a", 0, 0, 0], ["S", "2d", "1/3", "2/3", 0.0838], ["S", "2d", "1/3", "2/3", 0.4115], ["S", "2d", "1/3", "2/3", 0.7418]], "relaxed_in": "r²SCAN+rVV10", "starting_structure": "a calculated one, made by putting other elements into a structure from the Materials Project or the Crystallography Open Database and relaxing it with the learned potential PET-OMat"}, "values": {"electronic_permittivity": 14.2, "refractive_index": 3.77, "principal_refractive_indices": [2.645, 4.218, 4.218], "birefringence": 1.573, "reflectance_below_the_gap": 0.337, "electronic_polarisability_Å3_per_formula_unit": 32.6, "electronic_permittivity_tensor": [[17.8, 0, 0], [0, 17.8, 0], [0, 0, 6.99]], "born_charges_e": [{"site": "Mn", "mean": 3.17, "tensor": [[4.59, 0, 0], [0, 4.59, 0], [0, 0, 0.35]]}, {"site": "Ti", "mean": 5.71, "tensor": [[7.62, 0, 0], [0, 7.62, 0], [0, 0, 1.88]]}, {"site": "S1", "mean": -2.89, "tensor": [[-3.86, 0, 0], [0, -3.86, 0], [0, 0, -0.95]]}, {"site": "S2", "mean": -1.58, "tensor": [[-2.29, 0, 0], [0, -2.29, 0], [0, 0, -0.16]]}, {"site": "S3", "mean": -1.55, "tensor": [[-2.24, 0, 0], [0, -2.24, 0], [0, 0, -0.18]]}]}, "ground_state": {"method": "r²SCAN+rVV10", "program": "dft", "energy_above_hull_meV_per_atom": 1, "magnetic_order": "ferromagnetic", "kind_of_order_is_decided_in_this_method": false}, "notes_on_the_results": {"notes": ["Where the gap without exact exchange is narrow or closed, as it is here, HSE06's electronic permittivity can be far off.", "The remaining notes are on the crystal's structure and ground state.", "The crystal's relaxation moved far from the starting structure.", "The magnetic order is undecided, since the lowest states are too close to rank with confidence.", "Calculated moments can open a gap as narrow as this crystal's in one that is really a metal, as r²SCAN's do in TaSe₂, though a real gap may also be wider."]}, "run_times": {"this_property": ["HSE06 single point (9 atoms, 98 k-points, spin-polarised): 22 s on 16 vCPUs (AMD EPYC).", "HSE06 DFPT permittivity and Born charges with their ground state (9 atoms, 98 k-points, 1,296-point k-mesh for the field's response in a reduced basis, 5,400-point k-mesh for the sum of the electric susceptibility, 16-point k-mesh for the exact exchange in that response, spin-polarised): 36 min on 32 vCPUs (AMD EPYC).", "Together these used 19 vCPU-hours."]}}